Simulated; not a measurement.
{"material": "amorphous SiO₂/largely crystalline HfO₂ with an oxide layer of 75% Nd and 25% Dy", "family": "dipole layers between amorphous silica and largely crystalline hafnia", "design": {"dopant": "Dy", "codopant": "Nd", "share": 75}, "added_cations_1e14_per_cm2": {"Dy": 1.81, "Nd": 5.44}, "method": "Learned potentials made this structure. NEP89 quenched the two films, and PET-MAD relaxed them, and then, with every mass set to 25 u, melted the middle of the stack at 5000 K, held it at 3200 K for 4.5 ps, cooled it to 1400 K in 9 ps and then to 100 K, and relaxed it. r²SCAN in our DFT code at 500 eV (PAW, Γ point, dipole correction) then relaxed it for up to 12 steps, towards 0.12 eV/Å. Atoms tagged 0 stayed where the potentials put them, and those tagged 2 moved as one body. The undoped stacks' and crystalline oxides' values were calculated beforehand in our DFT code, with the same PAW files. A threshold shift is the vacuum step of a blank, which is the same stack with a layer of HfO₂, less this stack's. The learned potential is poor for open 4f shells, so it melted Y in place of Dy, and only the DFT relaxation tells the two apart. There Dy is trivalent, with its 4f electrons held in the core, so their levels are left out of the gap. The learned potential is poor for open 4f shells, so it melted La in place of Nd, and only the DFT relaxation tells the two apart. There Nd is trivalent, with its 4f electrons held in the core, so their levels are left out of the gap.", "check_against_measurements": "This method missed its check: for six elements, differences between mean shifts were 0.32 V off, where 0.25 was allowed and predicting no change gives 0.44. That supports a large change's direction, and not its size. The other quantities are unchecked. Measured with Dy alone, in other stacks: about −0.25 V from a 1 nm cap, of which an unknown share reached the interface (Van Elshocht et al., Journal of Vacuum Science and Technology B 27, 209, 2009). No measured shift was compared for Nd.", "limits": "There is no silicon channel, gate metal or fixed charge, and the layer was put at the interface by hand. The potentials have no explicit long-range electrostatics. PET-MAD's energies favour large dipoles more than r²SCAN's do, so it probably exaggerates differences between layers. The slab's free faces can set its gap. The melt's height is fixed by an assumed volume for each oxide, which the added thickness mostly repeats.", "note": "This is one small glass. Its step scatters from glass to glass by 0.6 to 1.2 V, depending on the layer, so only the mean of many is a prediction. A state's shares are as our DFT code divides it among the atoms, and another division would give other shares.", "caution": "Some of these results are doubtful; see the notes after them.", "zero_of_the_shifts": "The blank only adds HfO₂ to HfO₂, which should shift nothing, yet its vacuum step lies 0.26 ± 0.05 V from that of the stack with no layer, for an unknown cause. So the zero of these shifts is unsure by about that much, and those from the blank were mostly more negative than the measured ones.", "threshold_shift_of_all_cells_V": {"mean": -0.584, "standard_error": 0.072, "cells": 128, "mean_from_the_stack_with_no_layer": -0.319}, "r2SCAN": {"vacuum_step_hafnia_less_silica_eV": -1.52, "slab_gap_eV": 3.985, "highest_filled_state_shares": {"Si": 0.04, "O": 0.95, "Hf": 0.0, "Dy": 0.0, "Nd": 0.01}, "lowest_empty_state_shares": {"Si": 0.0, "O": 0.4, "Hf": 0.59, "Dy": 0.0, "Nd": 0.01}, "threshold_shift_V": -0.333, "largest_force_left_eV_per_angstrom": 0.391, "dopants": {"Dy": {"effective_coordination_number": 5.44, "oxygen_bond_angstrom": 2.274, "share_of_its_oxygens_on_Si": 0.17, "share_of_its_oxygens_on_Hf": 0.75}, "Nd": {"effective_coordination_number": 5.57, "oxygen_bond_angstrom": 2.376, "share_of_its_oxygens_on_Si": 0.48, "share_of_its_oxygens_on_Hf": 0.56}}, "Si_O_Si_bridges": 41, "oxygens_on_one_Si": 14, "O_O_bonds": 0}, "structure_from_the_learned_potentials": {"cell_angstrom": [10.5, 10.5, 29.0], "elements": "Si Si Si O O O O O Si O O O O O O O O O Si O Si O O O Si O O O O O Si O Si O O Si Si O Si Si Si O O O Si O O O Si O O Si O Si Si O O O O O O O O Si O O O Si Si O Si Si Hf O O Hf Hf O Hf O O O O O O Hf O Hf O Hf Hf O O Hf Hf O O O O Hf O O Hf O O O O Hf Hf Hf O Hf O O O O O Hf O O O O O Hf O Hf Hf O Hf O O O Hf O Hf O O O O O Hf O O O Dy Nd O O O O O O O Nd Dy Nd O Nd O O Nd O O Nd", "tags": "10100011001001011011010010101011010110001111011001101101000110010101100012212221222112122222121212221112112111221111212111212122111122222121112111111111111111111111", "positions_angstrom": [[5.976, 9.309, 10.539], [5.356, 6.507, 5.748], [5.533, 1.554, 9.064], [4.18, 5.397, 5.587], [1.628, 4.806, 5.515], [1.114, 8.47, 7.682], [4.881, 2.362, 10.303], [8.256, 8.067, 17.151], [8.049, 5.33, 5.96], [6.78, 2.412, 8.413], [3.499, 1.262, 12.39], [6.089, 2.103, 5.896], [2.906, 4.525, 7.811], [7.22, 0.682, 15.412], [0.042, 10.028, 5.883], [1.417, 10.201, 12.626], [7.901, 4.652, 13.482], [6.75, 5.894, 5.155], [2.919, 5.6, 9.06], [7.507, 9.108, 10.993], [1.043, 8.726, 6.09], [5.554, 8.055, 9.606], [2.514, 9.02, 5.531], [9.442, 9.755, 8.216], [0.78, 1.701, 9.433], [4.476, 9.098, 7.434], [5.049, 9.352, 11.822], [7.927, 3.803, 6.468], [5.605, 5.287, 12.332], [8.487, 1.21, 6.665], [0.227, 4.605, 10.3], [2.329, 1.822, 9.978], [0.017, 8.71, 8.84], [3.302, 3.709, 11.868], [3.513, 2.834, 5.874], [3.466, 2.246, 11.147], [0.398, 9.921, 11.438], [0.571, 7.324, 5.429], [4.574, 1.642, 6.247], [4.758, 7.742, 8.268], [8.382, 0.333, 14.314], [10.459, 0.845, 10.619], [6.04, 0.148, 9.626], [7.781, 9.435, 13.691], [0.358, 5.767, 5.868], [0.186, 3.176, 9.554], [0.911, 9.106, 10.122], [5.62, 6.753, 7.331], [9.351, 6.058, 8.394], [1.478, 5.516, 9.839], [9.229, 5.076, 9.68], [4.083, 9.208, 5.853], [4.036, 5.45, 10.23], [0.292, 3.622, 16.446], [9.804, 0.37, 7.087], [9.62, 7.435, 9.172], [4.896, 7.964, 5.129], [0.142, 5.61, 7.489], [4.504, 1.344, 7.852], [9.742, 8.964, 12.087], [3.154, 6.127, 12.848], [0.369, 1.413, 7.792], [4.37, 0.25, 5.429], [4.004, 5.201, 11.856], [9.456, 5.36, 5.133], [9.188, 3.224, 16.385], [3.315, 7.041, 8.434], [6.818, 5.851, 13.291], [8.19, 8.601, 12.351], [8.207, 6.273, 7.28], [3.06, 4.377, 6.188], [7.349, 2.369, 6.877], [8.27, 4.327, 19.805], [9.888, 5.21, 23.815], [6.391, 8.017, 23.87], [8.159, 7.552, 19.197], [1.141, 9.168, 23.439], [9.89, 10.46, 23.816], [8.139, 3.918, 23.444], [0.376, 5.179, 16.899], [1.14, 7.698, 22.049], [1.138, 5.174, 21.857], [2.888, 5.211, 23.811], [6.378, 1.091, 20.307], [6.821, 9.237, 19.166], [2.89, 1.335, 22.341], [1.271, 2.733, 17.364], [8.142, 9.167, 23.444], [6.387, 2.768, 23.871], [6.389, 1.331, 22.346], [1.139, 3.918, 23.439], [8.137, 2.447, 22.057], [6.096, 3.374, 16.479], [2.89, 6.584, 22.341], [4.247, 2.575, 16.58], [4.648, 10.424, 21.858], [0.985, 0.39, 18.253], [2.891, 8.021, 23.866], [4.645, 5.175, 21.859], [4.64, 3.918, 23.441], [4.575, 5.569, 18.64], [3.034, 6.816, 20.267], [0.981, 9.702, 19.713], [8.14, 7.697, 22.055], [5.433, 7.727, 17.589], [7.706, 7.071, 12.616], [8.139, 5.171, 21.861], [4.478, 4.115, 19.94], [6.546, 9.492, 17.019], [3.222, 8.778, 16.89], [4.642, 7.699, 22.053], [9.887, 1.332, 22.344], [3.499, 1.369, 15.252], [8.322, 0.208, 17.593], [1.396, 8.272, 18.258], [9.62, 6.469, 20.189], [8.139, 10.422, 21.861], [7.62, 2.109, 16.94], [6.389, 5.208, 23.818], [10.076, 1.103, 20.258], [6.508, 6.816, 20.253], [4.854, 9.368, 15.789], [1.138, 10.424, 21.857], [8.206, 0.412, 19.612], [9.893, 8.02, 23.867], [4.779, 7.486, 19.503], [4.643, 9.168, 23.442], [1.137, 2.447, 22.05], [1.132, 2.328, 19.357], [3.52, 4.277, 15.974], [3.843, 9.322, 18.932], [9.81, 0.127, 15.075], [6.391, 6.582, 22.345], [4.64, 2.449, 22.051], [9.889, 6.583, 22.343], [6.39, 10.458, 23.82], [2.891, 10.461, 23.81], [10.245, 3.781, 19.609], [2.888, 2.77, 23.865], [4.244, 2.492, 18.647], [4.64, 0.634, 19.473], [2.707, 1.043, 20.221], [9.89, 2.77, 23.868], [9.536, 9.13, 19.551], [5.017, 5.773, 16.454], [1.757, 5.822, 14.683], [10.366, 7.309, 15.33], [1.932, 9.607, 15.674], [8.635, 1.478, 13.201], [6.401, 6.288, 14.8], [5.64, 0.729, 17.621], [10.485, 4.374, 11.859], [3.158, 6.977, 16.155], [1.175, 5.759, 19.214], [10.372, 9.148, 16.618], [8.518, 3.235, 11.89], [8.031, 5.622, 18.283], [3.923, 9.888, 13.597], [2.428, 3.834, 19.859], [8.081, 2.425, 18.853], [1.359, 1.285, 14.388], [6.385, 3.877, 20.197], [0.775, 3.562, 14.889], [8.702, 5.973, 15.934]]}, "structure_after_r2SCAN": {"cell_angstrom": [10.5, 10.5, 29.0], "elements": "Si Si Si O O O O O Si O O O O O O O O O Si O Si O O O Si O O O O O Si O Si O O Si Si O Si Si Si O O O Si O O O Si O O Si O Si Si O O O O O O O O Si O O O Si Si O Si Si Hf O O Hf Hf O Hf O O O O O O Hf O Hf O Hf Hf O O Hf Hf O O O O Hf O O Hf O O O O Hf Hf Hf O Hf O O O O O Hf O O O O O Hf O Hf Hf O Hf O O O Hf O Hf O O O O O Hf O O O Dy Nd O O O O O O O Nd Dy Nd O Nd O O Nd O O Nd", "tags": "10100011001001011011010010101011010110001111011001101101000110010101100012212221222112122222121212221112112111221111212111212122111122222121112111111111111111111111", "positions_angstrom": [[5.981, 9.297, 10.555], [5.356, 6.507, 5.748], [5.512, 1.607, 9.069], [4.18, 5.397, 5.587], [1.628, 4.806, 5.515], [1.114, 8.47, 7.682], [4.77, 2.56, 10.128], [7.692, 7.575, 16.726], [8.049, 5.33, 5.96], [6.78, 2.412, 8.413], [3.7, 1.034, 12.03], [6.089, 2.103, 5.896], [2.906, 4.525, 7.811], [6.692, 0.424, 14.818], [0.042, 10.028, 5.883], [1.275, 10.174, 12.538], [7.771, 4.481, 13.324], [6.75, 5.894, 5.155], [2.886, 5.607, 9.03], [7.567, 9.091, 10.821], [1.043, 8.726, 6.09], [5.545, 8.078, 9.585], [2.514, 9.02, 5.531], [9.442, 9.755, 8.216], [0.696, 1.672, 9.451], [4.476, 9.098, 7.434], [5.197, 9.099, 11.917], [7.927, 3.803, 6.468], [5.466, 4.937, 12.147], [8.487, 1.21, 6.665], [0.22, 4.695, 10.354], [2.259, 1.712, 9.864], [0.017, 8.71, 8.84], [3.058, 3.555, 11.771], [3.513, 2.834, 5.874], [3.423, 2.163, 10.983], [0.248, 9.832, 11.37], [0.571, 7.324, 5.429], [4.574, 1.642, 6.247], [4.758, 7.742, 8.268], [8.039, -0.07, 14.044], [10.328, 0.755, 10.564], [5.9, 0.224, 9.782], [7.664, 8.92, 13.549], [0.358, 5.767, 5.868], [0.13, 3.118, 9.93], [0.936, 9.076, 10.109], [5.62, 6.753, 7.331], [9.351, 6.058, 8.394], [1.43, 5.549, 9.755], [9.254, 5.065, 9.67], [4.083, 9.208, 5.853], [3.93, 5.401, 10.228], [-0.418, 3.198, 15.88], [9.804, 0.37, 7.087], [9.621, 7.436, 9.169], [4.896, 7.964, 5.129], [0.142, 5.61, 7.489], [4.504, 1.344, 7.852], [9.708, 8.717, 11.978], [3.101, 5.888, 12.915], [0.369, 1.413, 7.792], [4.37, 0.25, 5.429], [3.855, 5.0, 11.804], [9.456, 5.36, 5.133], [8.484, 2.886, 15.903], [3.315, 7.041, 8.434], [6.669, 5.635, 12.957], [8.127, 8.303, 12.11], [8.207, 6.273, 7.28], [3.06, 4.377, 6.188], [7.349, 2.369, 6.877], [7.65, 3.798, 19.293], [9.299, 4.709, 23.271], [5.802, 7.516, 23.326], [7.586, 7.073, 18.744], [0.552, 8.667, 22.895], [9.301, 9.959, 23.272], [7.55, 3.417, 22.9], [-0.15, 4.69, 16.401], [0.551, 7.198, 21.505], [0.549, 4.673, 21.313], [2.299, 4.71, 23.266], [5.782, 0.602, 19.772], [6.205, 8.727, 18.673], [2.301, 0.834, 21.796], [0.532, 2.177, 16.686], [7.553, 8.666, 22.9], [5.798, 2.267, 23.327], [5.8, 0.83, 21.802], [0.55, 3.418, 22.894], [7.548, 1.946, 21.513], [5.518, 3.018, 15.948], [2.301, 6.084, 21.796], [3.703, 2.227, 16.097], [4.059, 9.923, 21.314], [0.466, -0.102, 17.722], [2.302, 7.52, 23.322], [4.056, 4.674, 21.315], [4.051, 3.417, 22.897], [4.062, 5.074, 17.959], [2.522, 6.145, 19.706], [0.411, 9.25, 19.222], [7.551, 7.196, 21.51], [4.879, 7.233, 17.045], [7.55, 6.775, 12.157], [7.55, 4.67, 21.316], [3.843, 3.737, 19.355], [5.973, 8.973, 16.543], [2.65, 8.307, 16.421], [4.053, 7.198, 21.508], [9.298, 0.831, 21.799], [2.979, 0.881, 14.931], [7.626, -0.274, 17.091], [0.807, 7.744, 17.878], [9.089, 6.024, 19.686], [7.55, 9.921, 21.317], [6.953, 1.666, 16.448], [5.8, 4.708, 23.274], [9.508, 0.623, 19.709], [5.903, 6.311, 19.729], [4.282, 8.91, 15.338], [0.549, 9.923, 21.312], [7.61, -0.071, 19.078], [9.304, 7.519, 23.323], [4.214, 6.969, 18.925], [4.054, 8.667, 22.897], [0.548, 1.946, 21.505], [0.516, 1.851, 18.755], [2.869, 3.834, 15.409], [3.287, 8.832, 18.44], [9.29, -0.218, 15.077], [5.802, 6.081, 21.8], [4.051, 1.948, 21.507], [9.3, 6.082, 21.798], [5.801, 9.957, 23.275], [2.302, 9.96, 23.265], [9.646, 3.3, 19.011], [2.299, 2.27, 23.32], [3.661, 2.048, 18.133], [4.057, 0.179, 18.924], [2.099, 0.571, 19.676], [9.301, 2.269, 23.324], [8.951, 8.68, 19.004], [4.4, 5.413, 15.742], [1.149, 5.408, 14.168], [9.849, 6.821, 14.908], [1.318, 9.113, 15.3], [8.604, 0.936, 12.917], [6.126, 6.106, 14.424], [5.078, 0.283, 17.1], [10.642, 4.716, 11.946], [2.512, 6.518, 15.739], [0.556, 5.285, 18.689], [9.794, 8.529, 16.259], [9.035, 2.99, 12.225], [7.476, 5.146, 17.847], [3.553, 9.697, 13.23], [1.802, 3.363, 19.184], [7.503, 1.927, 18.352], [0.753, 0.755, 14.523], [5.744, 3.394, 19.62], [-0.027, 3.116, 14.271], [8.152, 5.517, 15.6]]}, "notes_on_the_results": {"known_limit": "Where our DFT code holds a lanthanide's 4f shell in the core, it uses pslibrary's PAW files with an added f projector. That projector was set by agreement with VASP, so a repeat in VASP isn't wholly independent. "}, "run_times": ["melt and quench of 2 cells with the learned potential PET-MAD, 64 runs (164 atoms): 2,217 to 6,336 s each on 4 vCPUs (AMD EPYC, Intel Xeon).", "r²SCAN relaxation in our DFT code, 128 runs (164 atoms): 153 to 1,060 s each on 16 vCPUs (AMD EPYC, Intel Xeon).", "HSE06 single point in our DFT code, 4 runs (164 atoms): 430 to 1,171 s each on 16 vCPUs (AMD EPYC, Intel Xeon)."]}